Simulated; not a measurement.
{"formula": "FeCoRuSi", "space_group": "F-43m", "property": "magnetic ground state among collinear orders", "method": {"name": "r²SCAN", "program": "dft", "known_error": "On metals of V to Ni other than oxides and halides in our tests, it told rightly whether a magnet has a net moment or is an antiferromagnet in 82 of 96, made strong magnets' net moments 14% too large on average, and gave moments to 13 of 22 that have no magnetic order. Its competing phases and elements may have used any of our builds. Put on one zero, their energies agreed within 0.13 meV per atom in nine of ten, but about one magnetic run in fifty ended in another state."}, "notes": ["The moments are spins alone, and a site's is that within a sphere whose radius is about 0.4 of its atom's shortest bond.", "The polarisation is averaged over about 0.1 eV.", "Moments that are too large can reverse the polarisation's sign, as they do in iron.", "r²SCAN puts the magnetic metals Cr, Fe and Co too low in energy beside many of their compounds, so one that has been made can seem unstable, most of all where that element is among its competing phases.", "In our tests r²SCAN made most magnetic metals' net moments too large, a few by over half. A weak moment can be several times too large, and even a large one may not be real."], "caution": "Some of these results are doubtful; see the notes after them.", "structure": {"cell": {"a": 5.755}, "sites": [["Fe", "4a", 0, 0, 0], ["Co", "4c", 0.25, 0.25, 0.25], ["Ru", "4d", 0.75, 0.75, 0.75], ["Si", "4b", 0.5, 0.5, 0.5]], "relaxed_in": "r²SCAN", "starting_structure": "a calculated one from the Open Quantum Materials Database"}, "values": {"magnetic_order": "ferromagnetic", "kind_of_order_is_decided_in_this_method": true, "net_moment_μB_per_formula_unit": 4.99, "magnetisation_T": 1.22, "site_moments_μB": {"Fe": 3.13, "Co": 1.52, "Ru": 0.52}, "spin_polarisation_at_fermi_level_percent": 91, "list_of_orders": [{"order": "parallel spins", "energy_meV_per_magnetic_atom": 0}, {"order": "spins opposed in 1/4 of the Co–Fe pairs at 2.49 Å, none of the Co–Co pairs at 4.07 Å and 1/4 of the Co–Fe pairs at 4.77 Å (1.2 μB on Co)", "energy_meV_per_magnetic_atom": 153}, {"order": "spins opposed in 1/4 of the Co–Fe pairs at 2.49 Å, half of the Co–Co pairs at 4.07 Å and 7/12 of the Co–Fe pairs at 4.77 Å", "energy_meV_per_magnetic_atom": 164}]}, "measured": ["Measured: saturation moment per atom 1.2 μB (5 K, isothermal magnetisation)."], "ground_state": {"method": "r²SCAN", "program": "dft", "energy_above_hull_meV_per_atom": 29}, "notes_on_the_results": {"notes": ["By their coarse meshes of k-points, the list's energies can be several meV off.", "This is the lowest state found from 11 collinear starts. The list's distances and energies, per Fe or Co atom, are from rougher runs with fewer k-points, on the structure relaxed from parallel spins. With the two compared states relaxed and with the full k-points, the best other state of short period (spins opposed in 1/4 of the Co–Fe pairs at 2.49 Å, half of Co–Co at 4.07 Å and 3/4 of Co–Fe at 4.77 Å) lies 194 meV per Fe or Co atom higher. An order that turns over less often, as with two layers up and two down, or unevenly, as with one spin in four, lies closer to parallel spins, at +153 meV per Fe or Co atom in the rougher runs, but isn't counted as the best other state. At least one more order whose period is longer than the shortest in its direction lies closer too, and isn't counted either. The list leaves out further states, from +196 up.", "The minority spin has a gap of 0.36 eV, with the Fermi level within 0.05 eV of its upper edge."]}}